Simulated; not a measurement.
{"material": "amorphous Ni₄₈B₂₉P₂₃", "family": "amorphous metals", "design": {"base": "Ni", "second": "P", "second_percent": 23, "third": "B", "third_percent": 29, "fourth": null, "fourth_percent": 0}, "nominal_atomic_percent": {"B": 29.0, "Ni": 48.0, "P": 23.0}, "method": "The learned potential PET-MAD-S 1.6 cooled 6 melts of about 100 atoms (starting temperature 1900 to 2100 K) at 54 to 58 K/ps, with its pressure corrected to DFT's, to 45% of their starting temperature, and then to 300 K in a few ps. r²SCAN then relaxed each glass's atoms and volume at 0 K. So fast a quench leaves more disorder than a real glass has, and the composition may really crystallise or unmix. VASP then calculated the cells in r²SCAN at one k-point, without spin. A cell counts as relaxed if no force is over 0.15 eV/Å. A learned potential proposes how the ions follow a strain, and directions in which it slides are pinned. That can leave one cell's modulus a fifth too high. The moduli are Voigt's averages, an upper bound. Neighbours are counted within the mean of their solid-angle shells (but within 0.4 Å of the sum of their covalent radii for a pair of B or P with B, Si, P or Ge), and their means are over the atoms. The mean bond length averages each kind of bond's median. The formation energy is from the elements' crystals and molecules, whose runs had their own cutoff and k-meshes, with no correction.", "check_against_measurements": {"summary": "Against measurements on amorphous metals, this method's mean error, and its root-mean-square error in a change, were: density 3% high and 9% (31 cases); Young's modulus 9% low and 17% (58 cases, and 2 with no value). Over amorphous materials of all sorts, they were 1% high and 2% for 50 bond lengths, and 1% high and 13% for 53 coordination numbers. No formation energy or thermal conductivity was compared. Magnetisations were compared almost only for alloys rich in Fe, Co and Ni. The spins start parallel, so a dilute alloy can keep a moment here and really be no ferromagnet, as Co₄₅Y₅₅ did, with 0.12 T.", "properties": {"density": {"bar": "missed, with an error in a change of 9%, against a bar of 5.5% and 80% for predicting no change", "least_change_taken_as_resolved": "10%"}, "Young's modulus": {"bar": "missed, with an error in a change of 17% (20% among films), against a bar of 11% and 81% for predicting no change", "least_change_taken_as_resolved": "22%"}}}, "known_limit": "The mean bond length averages each kind of bond's median length, by their numbers. So it isn't a true mean, and can't show a tail of long bonds.", "density_g_per_cm3": {"mean": 6.063, "standard_error": 0.011, "cells": 6}, "youngs_modulus_gpa": null, "mean_coordination": {"mean": 8.93, "standard_error": 0.014, "cells": 6}, "mean_bond_length_angstrom": {"mean": 2.267, "standard_error": 0.004, "cells": 6}, "formation_energy_ev_per_atom": {"mean": -0.153, "standard_error": 0.003, "cells": 6}, "reuss_lower_bound_on_youngs_modulus_gpa": null, "neighbours": {"B": {"B": {"number": 2.356, "median_distance_angstrom": 1.763}, "Ni": {"number": 4.672, "median_distance_angstrom": 2.126}, "P": {"number": 0.494, "median_distance_angstrom": 1.999}}, "Ni": {"B": {"number": 2.823, "median_distance_angstrom": 2.126}, "Ni": {"number": 5.146, "median_distance_angstrom": 2.593}, "P": {"number": 2.833, "median_distance_angstrom": 2.266}}, "P": {"B": {"number": 0.623, "median_distance_angstrom": 1.999}, "Ni": {"number": 5.913, "median_distance_angstrom": 2.266}, "P": {"number": 0.261, "median_distance_angstrom": 2.249}}}, "notes_on_the_results": {"why_null": "Values of youngs_modulus_gpa and reuss_lower_bound_on_youngs_modulus_gpa that aren't known to be sound are left out."}, "run_times": ["melt and quench on the learned potential PET-MAD-S 1.6, 6 runs (100 atoms): 4,298 to 4,507 s each on 4 vCPUs (Intel Xeon).", "r²SCAN relaxation in VASP, 6 runs (100 atoms): 796 to 2,335 s each on 16 vCPUs (AMD EPYC, Intel Xeon).", "r²SCAN elastic constants in VASP, 6 runs (100 atoms): 921 to 1,712 s each on 16 vCPUs (AMD EPYC, Intel Xeon)."]}